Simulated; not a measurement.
{"formula": "YRh4In6", "space_group": "I-42m", "property": "Bader charges", "method": {"name": "r²SCAN, with Bader's analysis of the density", "program": "our DFT code", "known_error": "In our tests on over 100 crystals, our DFT code's and VASP's mean charges of an element differed by 0.01 e in the median, and by about 0.3 e at most, in perchlorates, where our DFT code's match a calculation with all the electrons."}, "notes": ["Sites are numbered by element in the order of the structure's list, and are given only where an element's atoms differ by 0.05 e or more.", "A Bader charge is not an oxidation state: in a salt it's usually smaller, and in an alloy it also counts how the atoms share the space.", "Our own script averages the atoms' charges, and gives any maximum of the density on a bond between two like atoms of a non-metal or metalloid to those atoms.", "Electrons between the atoms, as in an electride, count as an atom's unless the density has a maximum there."], "structure": {"cell": {"a": 6.874, "c": 9.904}, "sites": [["Y", "2a", 0, 0, 0], ["Rh", "8i", 0.1805, 0.1805, 0.4285], ["In", "4c", 0, 0.5, 0], ["In", "8i", 0.1722, 0.1722, 0.7072]], "relaxed_in": "r²SCAN", "starting_structure": "a calculated one from the Alexandria database"}, "values": {"mean_charges_e": {"Y": 1.71, "Rh": -0.97, "In": 0.36}, "charges_of_unlike_sites_e": {"In1": 0.41, "In2": 0.33}, "mean_basin_volumes_Å3": {"Y": 17.6, "Rh": 21.3, "In": 21.9}}, "ground_state": {"method": "r²SCAN", "program": "our DFT code", "energy_above_hull_meV_per_atom": 89, "magnetic_order": "none"}, "run_times": {"this_property": ["Our DFT code, r²SCAN single point with Bader charges (11 atoms, 7×7×7 k-mesh): 39 s on 4 vCPUs (AMD EPYC)."]}}